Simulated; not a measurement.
{"material": "amorphous Zn₇₈Ga₂₂ oxide", "nominal_atomic_percent": {"Ga": 10.43, "O": 52.61, "Zn": 36.97}, "how_its_cells_were_made": "The learned potential PET-MAD-S 1.6 cooled 6 melts of about 97 atoms (starting temperature 2800 to 3400 K) at 62 to 200 K/ps, with its pressure corrected to DFT's, to 45% of their starting temperature, and then to 300 K in a few ps. VASP, in r²SCAN+rVV10 without spin, then relaxed each glass's atoms and volume at 0 K. Springs kept the hot anions from pairing. So fast a quench leaves more disorder than a real glass has, and the composition may really crystallise or unmix.", "cell": "Number 6 of 6. One cell's values scatter about the glass's.", "atoms_in_the_cell": {"Ga": 10, "O": 51, "Zn": 36}, "structure": {"method": "A learned potential's quench, last relaxed in r²SCAN+rVV10 by our DFT code.", "cubic_cell_side_angstrom": 10.602, "positions_angstrom": {"Ga": [[0.82, 4.61, 2.58], [7.79, 1.84, 9.73], [9.18, 6.67, 3.88], [8.92, 5.47, 6.7], [2.25, 2.82, 10.15], [3.35, 7.4, 9.84], [3.69, 3.62, 3.18], [7.27, 0.28, 3.88], [5.37, 7.08, 7.32], [9.93, 7.08, 1.06]], "O": [[9.17, 10.03, 6.73], [8.48, 6.63, 2.14], [2.64, 5.06, 2.8], [2.33, 4.75, 6.18], [8.23, 10.29, 2.47], [5.75, 1.05, 3.21], [2.65, 8.93, 10.58], [2.81, 2.32, 4.1], [7.96, 5.99, 5.15], [5.75, 6.54, 2.92], [8.65, 2.73, 0.49], [7.76, 3.89, 3.06], [5.11, 4.03, 4.31], [3.46, 4.09, 9.71], [3.89, 2.53, 7.03], [9.74, 3.92, 6.11], [4.58, 8.09, 8.66], [0.24, 8.43, 1.82], [0.74, 9.49, 8.21], [0.22, 5.87, 3.9], [7.09, 7.79, 7.55], [8.0, 10.59, 9.81], [0.84, 1.77, 6.39], [6.17, 2.61, 9.41], [7.13, 8.09, 10.49], [3.86, 8.45, 3.08], [3.21, 1.28, 9.67], [8.22, 1.42, 5.03], [5.98, 0.15, 7.69], [0.42, 0.44, 10.45], [4.64, 3.07, 1.64], [8.83, 1.8, 8.18], [0.48, 0.17, 3.84], [10.51, 5.24, 1.1], [6.62, 9.49, 4.9], [6.7, 5.09, 0.2], [9.89, 6.97, 9.82], [3.59, 10.47, 5.37], [5.44, 10.27, 0.44], [2.01, 6.38, 9.03], [0.21, 3.17, 3.6], [5.06, 5.27, 7.56], [4.26, 6.56, 0.6], [1.46, 2.87, 1.26], [4.72, 7.84, 5.78], [10.24, 6.73, 6.91], [2.9, 0.37, 1.95], [8.13, 5.19, 8.3], [0.72, 3.44, 9.22], [1.66, 8.03, 5.81], [9.32, 8.34, 4.6]], "Zn": [[8.29, 4.51, 1.22], [9.87, 9.5, 3.11], [1.31, 9.87, 1.19], [7.97, 8.54, 6.04], [10.34, 2.83, 7.67], [5.64, 8.06, 4.04], [4.04, 9.33, 1.36], [4.8, 4.61, 0.35], [6.44, 6.84, 1.12], [3.91, 0.63, 3.63], [1.35, 1.59, 2.88], [7.69, 0.8, 6.94], [9.73, 10.44, 8.86], [4.83, 1.66, 8.4], [4.37, 4.07, 6.06], [8.02, 6.98, 9.13], [5.13, 9.78, 6.29], [2.02, 10.38, 9.3], [10.41, 2.13, 0.46], [6.1, 9.38, 9.22], [10.14, 0.7, 5.43], [2.94, 4.86, 8.04], [1.19, 6.22, 5.6], [8.99, 3.18, 4.41], [0.44, 5.25, 9.8], [3.73, 6.6, 2.49], [4.37, 1.28, 0.76], [2.97, 8.7, 4.77], [6.29, 2.78, 2.73], [6.46, 4.44, 8.83], [2.69, 1.39, 6.11], [0.6, 7.6, 8.43], [0.04, 8.82, 6.2], [6.6, 5.23, 4.02], [7.39, 9.81, 0.88], [1.1, 3.48, 5.35]]}}, "density": {"method": "The volume that VASP's r²SCAN+rVV10 gave after the learned potential's quench.", "known_error": "It was 4% from the measured density (root mean square) in 45 oxide glasses and dense films.", "g_per_cm3": 5.39}, "thermal_conductivity": {"method": "Calculated by the harmonic theory of Allen and Feldman, in r²SCAN+rVV10 without spin, by our plane-wave PAW DFT code. That relaxed the cell's atoms again at its volume, to 0.003 eV/Å, and found its force constants by perturbation theory, at 500 eV and Γ. They were interpolated to 4×4×4 wavevectors, with the long-ranged forces of the Born charges. A mode's diffusivity sums its couplings to the others by the heat flux, and we gave that sum's delta function a Gaussian's standard deviation of 0.95 meV, which is four spacings of the lower half of the modes. The modes have Bose–Einstein statistics, and the structure is frozen at every temperature. Anharmonicity, the long free paths of sound waves, any electrons' heat and a film's interfaces are left out.", "known_error": "It usually reads low, and it failed its check on films. For about 55 bulk oxide glasses at room temperature, it gave a median 0.8 of the measured value, and 0.65 to 1.1 for eight in ten. About a quarter of those were measured as diffusivities, which we multiplied by our own heat capacities. For 19 oxide and nitride films the median was 0.8 too, but that range was 0.5 to 1.6, and it predicted the changes between one laboratory's films no better than assuming none. In–Zn and In–Ga–Zn oxides read 0.45 to 0.75, and no oxide of Hf or Zr could be checked. Other temperatures are nearly unchecked, and the cold values can be much lower still, as Si₃N₄'s was at 100 K.", "at_300_k_w_per_m_k": 0.735, "along_x_y_and_z_at_300_k_w_per_m_k": [0.733, 0.717, 0.754], "by_temperature_w_per_m_k": {"100 K": 0.455, "150 K": 0.574, "200 K": 0.65, "250 K": 0.7, "300 K": 0.735, "400 K": 0.776, "500 K": 0.799, "600 K": 0.812}}, "dielectric_response": {"method": "Perturbation theory in r²SCAN+rVV10 by our DFT code, on a shifted 2×2×2 mesh, with the ions' part from the harmonic modes at Γ. One soft mode can dominate that part in a cell.", "known_error": "These weren't themselves checked against measurements. In 356 oxide cells both constants were a median 2% above those of a method in VASP, whose static constant erred by about 25% against measured oxides. That one was 1.6 to 1.8 times too high for five of nine films with much La or Zr, and only 0.4 to 0.6 of the four highest measured constants, those of Nb₂O₅, SrTa₂O₆, LaLuO₃ and a bismuth borate.", "electronic_dielectric_constant": 4.02, "static_dielectric_constant": 13.3, "mean_born_charges_e": {"Ga": 2.78, "O": -2.03, "Zn": 2.1}}, "notes_on_the_results": {"remarks": ["2 of the 6 melts showed Bragg peaks at first, and ended amorphous only when cooled again, faster."]}, "run_times": ["r²SCAN+rVV10 relaxation, perturbation theory with a field and Allen–Feldman sums in our DFT code (97 atoms): 574 s on 16 vCPUs (AMD EPYC)."]}